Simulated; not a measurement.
{"material": "Fd-3m Pd₁₃Te₃(110) on Pnma ZrGe(010)", "family": "joints between two conductors", "design": {"substrate": "ZrGe", "film": "Pd13Te3", "fit": 1}, "method": "One abrupt interface between two stoichiometric slabs in vacuum, at 0 K, with the film strained to the substrate. Indices are on the axes of each space group's standard setting. Each crystal was relaxed beforehand in r²SCAN+rVV10 in VASP. The learned potential PET-MAD ranked its faces and endings, and with D3 chose the arrangement, and but for magnetic metals and some other magnets set the film's thinning and inner displacements and each slab's far face, which DFT holds as they are. r²SCAN+rVV10 in our DFT code (PAW, 480 eV, dipole correction) relaxed up to 6 Å on each side of the interface, and the same atoms of each slab alone, for up to three pairs of endings. The values are those of the pair with the highest work of separation less the cost of its two cuts, which is the potential's less what the bare slabs gain in DFT.", "check_against_measurements": {"summary": "The works were compared with published values for 30 pairs. The 6 pairs of solid elements, whose values rest on estimated surface energies, were 0.27 J/m² off (root mean square), but the 24 of a metal on a carbide, nitride or boride, mostly measured as liquid drops and then raised by 28% (the median by which the solid metals' calculated surface energies exceed their liquids' measured surface tensions), were 1.3 J/m² too high on average, and their differences hardly beat predicting none (1.15 against 1.26 J/m²). The work functions of 41 faces, nearly all of elements, were 0.31 eV off, and 0.11 eV too low on average. Works between other compounds, and the distance, are unchecked. About a fifth of the library was added after this comparison: most of its magnets, ordered alloys and semimetals, every crystal of over 24 atoms, and those with Pr, Nd or a noble gas.", "properties": {"work of separation": {"bar": "missed, with an error in a change of 1.18 J/m², against a bar of 0.45 and 1.44 for predicting no change", "least_change_taken_as_resolved": "1.45 J/m²"}, "contact potential": {"bar": "missed, with an error in a change of 0.41 eV, against a bar of 0.30 and 0.82 for predicting no change", "least_change_taken_as_resolved": "0.45 eV"}}}, "warnings": ["Only those faces of Pd₁₃Te₃ that have small cells were tried, so it may have one of lower energy.", "Nothing tests how far the two crystals would react in time, or whether this interface could be grown. Other faces, endings or oxygen contents can give very different values."], "caution": "Some of these results are doubtful; see the notes after them.", "substrate": {"formula": "ZrGe", "space_group": "Pnma", "lattice_lengths_A": [7.081, 3.903, 5.399], "face": "(010)", "cells_in_the_ending": 1, "outer_planes_before_relaxing": "Zr₂Ge₂, Zr₂Ge₂ at 2.0 Å", "on_the_relaxed_bare_face": "each element's outermost atom lies at a depth of 0.0 Å for Ge and 0.3 Å for Zr", "bare_work_function_eV": 3.55}, "film": {"formula": "Pd13Te3", "space_group": "Fd-3m", "lattice_lengths_A": [12.745, 12.745, 12.745], "face": "(110)", "cells_in_the_ending": 1, "outer_planes_before_relaxing": "Pd₈Te₂, Pd₆ at 0.3 Å, Pd₁₂Te₄ at 2.4 Å", "on_the_relaxed_bare_face": "each element's outermost atom lies at a depth of 0.0 Å for Te and 0.2 Å for Pd", "note": "The lattice lengths are the unstrained crystal's, and the bare levels the strained film's.", "bare_work_function_eV": 4.98}, "fit": "1 cell of Pd₁₃Te₃(110) on 3 of ZrGe(010), with [1-10] along [101], in 114.7 Å² and 168 atoms; the film is strained by +3.8% and −3.8% in the plane and −0.2% along its normal", "values": {"work_of_separation_J_per_m2": 3.43, "shortest_distance_across_A": 2.39, "contact_potential_eV": 1.43}, "standard_errors": {}, "definitions": {"work_of_separation_J_per_m2": "The energy to part the interface into two relaxed slabs, with the film still strained.", "shortest_distance_across_A": "The shortest distance between an atom of the substrate and one of the film.", "contact_potential_eV": "The film's work function less the substrate's, on the bare faces that join."}, "search": ["the learned potential PET-MAD, with D3's dispersion, relaxed 32 placings of 4 pairs of endings, and has a work of separation of 3.66 J/m² for this one", "ZrGe ends, before relaxing and in one cell of its face, in Zr₂Ge₂, Zr₂Ge₂ at 2.0 Å", "Pd₁₃Te₃ ends, before relaxing and in one cell of its face, in Pd₈Te₂, Pd₆ at 0.3 Å, Pd₁₂Te₄ at 2.4 Å"], "other_endings": ["in the same DFT with ZrGe ending in ZrGe, Zr₂Ge₂ at 2.0 Å (the cut goes through a plane of Zr₂Ge₂, and leaves it partly filled, with ZrGe), which ranks 0.35 J/m² behind: contact potential +1.24 eV and work of separation 3.24 J/m², with a bare work function of 3.74 eV for ZrGe and Pd–Ge nearest across (its joined cell's furthest atom, of Pd, moved 2.37 Å; less sure, for a rearranged joined cell and a slab that may have changed form)", "in the same DFT with Pd₁₃Te₃ ending in Pd₁₂Te₄, Pd₈Te₂ at 2.2 Å, Pd₆ at 2.4 Å, which ranks 0.56 J/m² behind: contact potential +1.22 eV and work of separation 2.88 J/m², with a bare work function of 4.76 eV for Pd₁₃Te₃ and Pd–Ge nearest across (its joined cell's furthest atom, of Pd, moved 1.45 Å; less sure, for a rearranged joined cell)"], "bonding": "shortest distance across 2.39 Å (Pd–Ge, the film's atom first); contacts within 1.17 times their covalent radii and 0.7 Å of both atoms' shortest: Pd–Ge 15.7 per nm² at 2.39–2.91 Å, Pd–Zr 21.8 per nm² at 2.72–3.13 Å, Te–Zr 2.6 per nm² at 2.85–3.19 Å", "structure": {"cell_A": [[5.399, 7.081, 0.0], [-10.799, 7.081, 0.0], [0.0, 0.0, 38.4]], "symbols": "Zr Zr Ge Ge Zr Zr Ge Ge Zr Zr Ge Ge Zr Zr Ge Ge Zr Zr Ge Ge Zr Zr Ge Ge Zr Zr Ge Ge Zr Zr Ge Ge Zr Zr Ge Ge Zr Zr Ge Ge Zr Zr Ge Ge Zr Zr Ge Ge Zr Zr Ge Ge Zr Zr Ge Ge Zr Zr Ge Ge Zr Zr Ge Ge Zr Zr Ge Ge Zr Zr Ge Ge Pd Pd Pd Pd Pd Pd Pd Pd Pd Pd Pd Pd Te Te Te Te Pd Pd Pd Pd Pd Pd Pd Pd Te Te Pd Pd Pd Pd Pd Pd Pd Pd Pd Pd Pd Pd Pd Pd Pd Pd Pd Pd Te Te Te Te Pd Pd Pd Pd Pd Pd Pd Pd Te Te Pd Pd Pd Pd Pd Pd Pd Pd Pd Pd Pd Pd Pd Pd Pd Pd Pd Pd Te Te Te Te Pd Pd Pd Pd Pd Pd Pd Pd Te Te Pd Pd Pd Pd Pd Pd", "substrate_atoms": 72, "positions_from_the_learned_potential_A": [[-5.98, 5.85, 7.42], [-2.12, 9.4, 7.42], [-8.66, 6.81, 7.14], [-4.83, 10.35, 7.14], [-4.7, 8.34, 9.17], [-3.4, 11.88, 9.17], [-1.89, 7.4, 9.22], [-0.8, 10.94, 9.23], [-6.1, 5.83, 11.15], [-2.0, 9.37, 11.15], [-8.92, 6.75, 11.14], [-4.58, 10.28, 11.14], [-4.7, 8.33, 13.07], [-3.4, 11.87, 13.09], [-1.89, 7.41, 13.07], [-0.82, 10.93, 13.07], [-6.1, 5.77, 15.0], [-2.0, 9.33, 15.02], [-8.98, 6.8, 14.98], [-4.62, 10.24, 15.03], [-4.83, 8.3, 17.12], [-3.35, 11.85, 16.8], [-1.85, 7.24, 17.11], [-0.7, 10.78, 17.05], [-5.98, 12.93, 7.42], [-7.52, 9.4, 7.42], [2.14, 6.81, 7.14], [0.57, 3.27, 7.14], [0.7, 1.26, 9.17], [2.0, 4.8, 9.17], [-7.29, 7.4, 9.22], [-6.2, 10.94, 9.23], [-6.1, 12.91, 11.15], [-7.4, 9.37, 11.15], [1.88, 6.75, 11.14], [0.82, 3.2, 11.14], [0.69, 1.27, 13.05], [2.0, 4.8, 13.1], [-7.27, 7.4, 13.08], [-6.22, 10.93, 13.07], [-6.11, 12.85, 14.99], [-7.41, 9.36, 15.01], [1.83, 6.76, 15.05], [0.8, 3.2, 15.03], [0.68, 1.33, 17.06], [2.03, 4.8, 16.98], [-7.42, 7.29, 16.87], [-6.23, 10.78, 17.12], [-0.58, 5.85, 7.42], [-2.12, 2.32, 7.42], [-3.26, 6.81, 7.14], [-4.83, 3.27, 7.14], [0.7, 8.34, 9.17], [-3.4, 4.8, 9.17], [3.5, 7.4, 9.22], [-0.8, 3.86, 9.23], [-0.7, 5.83, 11.15], [-2.0, 2.28, 11.15], [-3.52, 6.75, 11.14], [-4.58, 3.2, 11.14], [0.7, 8.34, 13.08], [-3.42, 4.81, 13.11], [3.52, 7.41, 13.09], [-0.84, 3.89, 13.07], [-0.72, 5.84, 15.0], [-1.98, 2.29, 15.0], [-3.54, 6.8, 15.07], [-4.58, 3.17, 15.06], [0.78, 8.32, 17.11], [-3.41, 4.82, 16.99], [3.49, 7.33, 16.89], [-0.71, 4.05, 17.01], [-0.88, 6.96, 30.26], [-6.03, 5.28, 30.25], [1.94, 2.58, 30.34], [4.64, 6.11, 30.4], [-4.23, 11.19, 30.31], [2.73, 8.14, 30.31], [-6.09, 8.47, 30.24], [-0.81, 3.75, 30.24], [-8.75, 6.85, 30.24], [1.83, 5.39, 30.24], [-3.64, 3.54, 30.27], [-3.27, 8.7, 30.27], [-0.23, 1.43, 31.26], [-6.67, 10.79, 31.25], [-3.46, 6.12, 30.51], [-0.75, 9.66, 30.54], [-7.04, 11.17, 28.66], [0.12, 1.06, 28.66], [0.6, 8.7, 28.44], [-2.11, 10.61, 28.44], [-4.79, 6.97, 28.33], [-2.11, 5.26, 28.34], [-2.15, 2.54, 28.05], [-4.77, 9.69, 28.05], [-7.44, 6.11, 28.18], [0.52, 6.12, 28.18], [0.73, 3.57, 28.0], [-7.64, 8.66, 28.0], [-4.7, 12.56, 28.02], [3.18, 6.75, 28.03], [-2.13, 7.96, 27.92], [-4.78, 4.27, 27.92], [-8.88, 6.99, 25.94], [1.96, 5.25, 25.94], [-0.76, 9.66, 25.94], [-3.45, 6.11, 25.94], [-1.01, 4.25, 25.94], [-5.9, 7.98, 25.94], [1.94, 8.05, 25.94], [-3.45, 11.26, 25.94], [-0.62, 6.91, 25.94], [-6.29, 5.32, 25.94], [-6.3, 10.62, 25.94], [-0.61, 1.61, 25.94], [-3.47, 8.76, 25.94], [-3.44, 3.47, 25.94], [4.64, 6.12, 25.94], [1.95, 2.58, 25.94], [-4.71, 4.27, 23.89], [-2.2, 7.96, 23.9], [-7.57, 8.69, 23.81], [0.65, 3.54, 23.81], [3.23, 6.91, 23.8], [-4.74, 12.39, 23.81], [-4.67, 9.63, 23.63], [-2.15, 2.57, 23.74], [0.57, 6.12, 23.76], [-7.61, 6.07, 23.74], [-1.97, 10.59, 23.66], [0.5, 8.69, 23.56], [-2.02, 5.25, 23.64], [-5.12, 6.94, 23.56], [0.58, 0.9, 23.19], [-7.34, 11.35, 23.48], [-0.8, 6.4, 21.49], [-5.8, 5.41, 20.96], [2.01, 2.73, 21.38], [-5.96, 12.86, 21.34], [-3.57, 11.42, 21.61], [1.43, 8.35, 20.97], [-5.71, 8.01, 19.94], [-0.61, 3.62, 21.49], [-7.94, 7.24, 21.46], [1.92, 5.54, 21.58], [-3.38, 3.87, 21.49], [-3.12, 8.9, 20.92], [-1.41, 1.2, 21.57], [-6.16, 10.07, 21.55], [-3.44, 6.44, 21.71], [-0.69, 9.9, 21.46], [3.3, 4.36, 19.5], [-10.13, 7.86, 19.8], [-0.85, 8.11, 19.38], [-2.59, 9.48, 18.02], [-5.95, 5.85, 18.2], [-1.83, 4.72, 19.35], [-2.16, 2.4, 18.06], [-4.8, 10.5, 19.14], [-8.58, 5.7, 19.49], [0.74, 6.04, 19.3], [0.61, 3.35, 19.02], [-7.8, 9.1, 18.37], [-5.61, 12.99, 18.01], [3.17, 7.09, 19.34], [-3.44, 6.83, 19.01], [-4.58, 3.42, 19.06]], "relaxed_positions_A": [[-5.98, 5.85, 7.42], [-2.12, 9.4, 7.42], [-8.66, 6.81, 7.14], [-4.83, 10.35, 7.14], [-4.7, 8.34, 9.17], [-3.4, 11.88, 9.17], [-1.89, 7.4, 9.22], [-0.8, 10.94, 9.23], [-6.1, 5.83, 11.15], [-2.0, 9.37, 11.15], [-8.92, 6.75, 11.14], [-4.58, 10.28, 11.14], [-4.7, 8.33, 13.08], [-3.4, 11.87, 13.09], [-1.88, 7.41, 13.09], [-0.82, 10.93, 13.1], [-6.09, 5.79, 15.02], [-2.0, 9.34, 15.02], [-8.95, 6.8, 15.01], [-4.62, 10.25, 15.04], [-4.84, 8.29, 17.12], [-3.35, 11.87, 16.84], [-1.84, 7.27, 17.1], [-0.72, 10.8, 17.08], [-5.98, 12.93, 7.42], [-7.52, 9.4, 7.42], [2.14, 6.81, 7.14], [0.57, 3.27, 7.14], [0.7, 1.26, 9.17], [2.0, 4.8, 9.17], [-7.29, 7.4, 9.22], [-6.2, 10.94, 9.23], [-6.1, 12.91, 11.15], [-7.4, 9.37, 11.15], [1.88, 6.75, 11.14], [0.82, 3.2, 11.14], [0.7, 1.26, 13.06], [2.0, 4.8, 13.09], [-7.27, 7.4, 13.09], [-6.22, 10.92, 13.09], [-6.09, 12.86, 15.0], [-7.41, 9.34, 15.03], [1.87, 6.75, 15.08], [0.79, 3.22, 15.06], [0.68, 1.29, 17.08], [2.06, 4.78, 17.04], [-7.41, 7.25, 16.96], [-6.17, 10.82, 17.1], [-0.58, 5.85, 7.42], [-2.12, 2.32, 7.42], [-3.26, 6.81, 7.14], [-4.83, 3.27, 7.14], [0.7, 8.34, 9.17], [-3.4, 4.8, 9.17], [3.5, 7.4, 9.22], [-0.8, 3.86, 9.23], [-0.7, 5.83, 11.15], [-2.0, 2.28, 11.15], [-3.52, 6.75, 11.14], [-4.58, 3.2, 11.14], [0.71, 8.34, 13.09], [-3.4, 4.81, 13.11], [3.53, 7.4, 13.1], [-0.82, 3.87, 13.09], [-0.7, 5.84, 15.02], [-1.99, 2.29, 15.01], [-3.51, 6.8, 15.08], [-4.58, 3.2, 15.07], [0.78, 8.36, 17.11], [-3.4, 4.82, 17.04], [3.48, 7.33, 16.94], [-0.7, 4.08, 17.07], [-0.87, 6.99, 30.31], [-6.02, 5.31, 30.31], [1.95, 2.61, 30.39], [4.64, 6.15, 30.45], [-4.22, 11.22, 30.37], [2.73, 8.17, 30.37], [-6.08, 8.5, 30.29], [-0.81, 3.78, 30.3], [-8.74, 6.88, 30.29], [1.84, 5.43, 30.29], [-3.63, 3.58, 30.32], [-3.26, 8.73, 30.32], [-0.23, 1.46, 31.32], [-6.66, 10.82, 31.3], [-3.45, 6.16, 30.57], [-0.74, 9.69, 30.6], [-7.03, 11.2, 28.71], [0.12, 1.1, 28.72], [0.61, 8.73, 28.49], [-2.11, 10.65, 28.5], [-4.79, 7.0, 28.39], [-2.11, 5.29, 28.4], [-2.14, 2.57, 28.1], [-4.76, 9.72, 28.1], [-7.43, 6.14, 28.23], [0.52, 6.15, 28.23], [0.74, 3.6, 28.05], [-7.63, 8.7, 28.05], [-4.7, 12.59, 28.08], [3.19, 6.78, 28.08], [-2.13, 7.99, 27.97], [-4.77, 4.3, 27.97], [-8.87, 7.02, 25.99], [1.97, 5.28, 25.99], [-0.75, 9.69, 25.99], [-3.45, 6.15, 25.99], [-1.01, 4.29, 25.99], [-5.89, 8.01, 25.99], [1.95, 8.08, 25.99], [-3.45, 11.29, 25.99], [-0.62, 6.94, 25.99], [-6.28, 5.35, 25.99], [-6.29, 10.65, 25.99], [-0.6, 1.64, 25.99], [-3.47, 8.8, 25.99], [-3.43, 3.5, 25.99], [4.65, 6.15, 25.99], [1.95, 2.61, 25.99], [-4.71, 4.3, 23.95], [-2.19, 7.99, 23.95], [-7.56, 8.72, 23.87], [0.66, 3.57, 23.87], [3.23, 6.94, 23.86], [-4.73, 12.43, 23.86], [-4.65, 9.68, 23.68], [-2.13, 2.61, 23.8], [0.54, 6.16, 23.8], [-7.58, 6.11, 23.78], [-1.96, 10.64, 23.72], [0.5, 8.73, 23.64], [-2.04, 5.3, 23.7], [-5.06, 6.97, 23.63], [0.57, 0.93, 23.21], [-7.32, 11.37, 23.49], [-0.82, 6.35, 21.51], [-5.86, 5.4, 21.06], [2.0, 2.75, 21.41], [-5.94, 12.87, 21.39], [-3.56, 11.44, 21.66], [1.37, 8.32, 21.08], [-5.75, 7.98, 19.97], [-0.63, 3.63, 21.56], [-8.0, 7.23, 21.51], [1.91, 5.55, 21.65], [-3.41, 3.83, 21.54], [-3.18, 8.91, 20.98], [-1.45, 1.21, 21.63], [-6.16, 10.01, 21.6], [-3.47, 6.41, 21.68], [-0.75, 9.9, 21.5], [3.28, 4.38, 19.59], [-10.14, 7.9, 19.82], [-0.87, 8.1, 19.41], [-2.6, 9.51, 18.07], [-5.87, 5.84, 18.27], [-1.88, 4.7, 19.41], [-2.14, 2.4, 18.08], [-4.86, 10.47, 19.2], [-8.65, 5.69, 19.53], [0.74, 6.08, 19.35], [0.62, 3.38, 19.05], [-7.76, 9.21, 18.29], [-5.65, 12.99, 18.08], [3.14, 7.14, 19.41], [-3.39, 6.89, 19.01], [-4.6, 3.38, 19.09]], "largest_force_eV_per_A": 0.03}, "notes_on_the_results": {"warnings": ["The joined cell has rearranged, moving an atom of Pd in Pd₁₃Te₃ by 1.9 Å, and another search could end elsewhere.", "The crystals have begun to react or mix, and the values include that. These atoms have lost at least half of their shortest bonds to their own crystal, and are bonded to the other: 1 Pd of Pd₁₃Te₃ (from Pd to Ge).", "In the joined cell, through much of the slab of Pd₁₃Te₃, some distances between neighbours have changed by about 0.5 Å beyond any strain, so it may no longer have the structure that is named."]}, "run_times": ["structure search with the learned potential PET-MAD and D3 (168 atoms): 597 s on 16 vCPUs (AMD EPYC).", "r²SCAN+rVV10 relaxation of a slab in our DFT code, 7 runs (72 to 168 atoms): 124 to 964 s each on 16 vCPUs (AMD EPYC, Intel Xeon).", "r²SCAN+rVV10 single point of a slab in our DFT code, 3 runs (168 atoms): 287 to 494 s each on 60 vCPUs (AMD EPYC, Intel Xeon).", "r²SCAN+rVV10 single point of a slab in our DFT code, 4 runs (72 to 96 atoms): 113 to 324 s each on 16 vCPUs (AMD EPYC, Intel Xeon)."]}